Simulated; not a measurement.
{"formula": "TiTaMnCo", "space_group": "F-43m", "property": "magnetic ground state among collinear orders", "method": {"name": "r²SCAN", "program": "dft", "known_error": "On metals of V to Ni other than oxides and halides in our tests, it told rightly whether a magnet has a net moment or is an antiferromagnet in 82 of 96, made strong magnets' net moments 14% too large on average, and gave moments to 13 of 22 that have no magnetic order. Its competing phases and elements may have used any of our builds. Put on one zero, their energies agreed within 0.13 meV per atom in nine of ten, but about one magnetic run in fifty ended in another state."}, "notes": ["The moments are spins alone, and a site's is that within a sphere whose radius is about 0.4 of its atom's shortest bond.", "The values with spin–orbit coupling rest on a further run, with no atom moved and the spins started along c. All the others leave it out.", "The polarisation is averaged over about 0.1 eV.", "Moments that are too large can reverse the polarisation's sign, as they do in iron.", "r²SCAN puts the magnetic metals Cr, Fe and Co too low in energy beside many of their compounds, so one that has been made can seem unstable, most of all where that element is among its competing phases.", "In our tests r²SCAN made most magnetic metals' net moments too large, a few by over half. A weak moment can be several times too large, and even a large one may not be real."], "caution": "Some of these results are doubtful; see the notes after them.", "values": {"magnetic_order": "ferromagnetic", "kind_of_order_is_decided_in_this_method": true, "net_moment_μB_per_formula_unit": 1.06, "magnetisation_T": 0.23, "site_moments_μB": {"Ti": -0.11, "Ta": -0.07, "Mn": 0.16, "Co": 1.33}, "spin_polarisation_at_fermi_level_percent": 68, "with_spin_orbit": {"sizes_of_spin_moments_μB": {"Mn": 0.17, "Co": 1.33}, "net_spin_moment_μB_per_formula_unit": 1.06}, "without_it_on_the_same_k_points": {"sizes_of_spin_moments_μB": {"Mn": 0.17, "Co": 1.33}, "net_spin_moment_μB_per_formula_unit": 1.06}, "list_of_orders": [{"order": "parallel spins", "energy_meV_per_magnetic_atom": 0}, {"order": "spins opposed in 2/3 of the Co–Co pairs at 4.26 Å and none at 6.03 Å", "energy_meV_per_magnetic_atom": 30}, {"order": "spins opposed in 1/3 of the Co–Co pairs at 4.26 Å and 1/3 at 6.03 Å", "energy_meV_per_magnetic_atom": 37}, {"order": "spins opposed in 2/3 of the Co–Co pairs at 4.26 Å and 1/3 at 6.03 Å", "energy_meV_per_magnetic_atom": 53}]}, "structure": {"cell": {"a": 6.026}, "sites": [["Ti", "4a", 0, 0, 0], ["Ta", "4b", 0.5, 0.5, 0.5], ["Mn", "4c", 0.25, 0.25, 0.25], ["Co", "4d", 0.75, 0.75, 0.75]], "relaxed_in": "r²SCAN", "starting_structure": "a calculated one from the Alexandria database"}, "ground_state": {"method": "r²SCAN", "program": "dft", "energy_above_hull_meV_per_atom": 54}, "notes_on_the_results": {"notes": ["By their coarse meshes of k-points, the list's energies can be several meV off.", "This is the lowest state found from 11 collinear starts. The list's distances and energies, per Co, are from rougher runs with fewer k-points, on the structure relaxed from parallel spins. With the full k-points, and relaxed only where that promised a gain, the best other state lies 30 meV per Co higher. The list leaves out further states, from +70 up."]}}